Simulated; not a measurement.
{"formula": "Li2Au", "space_group": "Pnma", "property": "relaxed structure and formation energy", "method": {"name": "r²SCAN", "program": "dft", "known_error": "On alloys and other crystals with few anions or none in our tests, it missed measured formation enthalpies by 0.05 eV per atom and volumes by 1.5% on average. Its competing phases and elements may have used any of our builds. Put on one zero, their energies agreed within 0.13 meV per atom in nine of ten, but about one magnetic run in fifty ended in another state."}, "notes": ["A learned potential took the relaxation's first steps, and DFT finished it. No distortion of lower symmetry was looked for, except any that an order of spins or orbitals brings, so the crystal may be unstable against one.", "The values with spin–orbit coupling rest on a further run, with no atom moved. All the others leave it out.", "The hull is built from a list of measured and predicted phases of these elements, in the same method. Most of those were relaxed by a learned potential and then loosely by DFT, which in a few left the potential's cell as it was.", "In our tests the cohesive energies of 22 transition metals missed by 0.4 eV per atom on average, and a compound carries its elements' errors in proportion.", "The states at the Fermi level are averaged over about 0.1 eV.", "A label such as Li1 counts that element's sites, in the structure's order.", "The formation energy is relative to bcc Li and fcc Au."], "structure": {"cell": {"a": 4.927, "b": 4.426, "c": 8.499}, "sites": [["Li", "4c", 0.1338, 0.25, 0.1644], ["Li", "4c", 0.178, 0.25, 0.5168], ["Au", "4c", 0.1918, 0.25, 0.8388]], "relaxed_in": "r²SCAN", "before_relaxation": {"source": "a guess, made by putting other elements into another crystal's structure, and relaxing or resizing it with learned potentials", "space_group": "Pnma", "cell": {"a": 4.998, "b": 4.44, "c": 8.397}, "sites": [["Li", "4c", 0.1307, 0.25, 0.1661], ["Li", "4c", 0.1763, 0.25, 0.5169], ["Au", "4c", 0.1896, 0.25, 0.8396]]}}, "values": {"formation_energy_eV_per_atom": -0.461, "energy_above_hull_meV_per_atom": 0, "cohesive_energy_eV_per_atom": 2.65, "band_gap_eV": 0.0, "states_at_fermi_level_per_eV_per_atom": 0.29, "unenhanced_sommerfeld_coefficient_mJ_per_K2_per_mol_of_atoms": 0.68, "density_g_per_cm3": 7.56, "volume_Å3_per_atom": 15.45, "magnetic_order": "none", "formation_energy_with_spin_orbit_eV_per_atom": -0.464, "band_gap_with_spin_orbit_eV": 0.0, "states_at_fermi_level_with_spin_orbit_per_eV_per_atom": 0.29, "dimensions_of_bonding": 3, "is_polar": false, "nearest_neighbours_Å": {"Li–Au": 2.69, "Li–Li": 2.71}, "neighbours": {"Li1": "7 Li at 2.71 to 3.09 Å and 5 Au (2 at 2.73, 1 at 2.78 and 2 at 2.80 Å) [anticuboctahedron]", "Li2": "5 Au at 2.69 to 2.81 Å and 7 Li at 2.71 to 3.09 Å [anticuboctahedron]", "Au": "10 Li at 2.69 to 2.81 Å and 2 Au at 2.89 Å [anticuboctahedron]"}, "lowest_mixture_of_other_formulas": [{"formula": "Li5Au3", "space_group": "R32", "share_of_atoms": 0.533, "formation_energy_eV_per_atom": -0.485, "structure_is_from": "OQMD"}, {"formula": "Li5Au2", "space_group": "C2/m", "share_of_atoms": 0.467, "formation_energy_eV_per_atom": -0.419, "structure_is_by_analogy": true}], "energy_above_that_mixture_meV_per_atom": -7}, "notes_on_the_results": {"notes": ["Another structure of this formula, one from Alexandria in space group Pnma too but with its atoms arranged differently, lies 13 meV per atom above the crystal.", "The relaxed crystal is itself among the listed phases, one built by analogy with a form of Mg₂Au.", "No lower state came from starting with parallel spins.", "Its electrons could fill whole bands, but these overlap the next by at least 1.56 eV."]}, "run_times": {"relaxation_and_ground_state": ["The learned potential PET-MAD, first guess at the structure, which DFT may not use (12 atoms): 14 s on 4 vCPUs (AMD EPYC).", "r²SCAN single point, 5 runs (12 atoms): from 16 s (48 k-points, spin-polarised) to 44 s (180 k-points, spin-polarised, light settings) on 4 vCPUs (Intel Xeon), summing to 2.3 min.", "r²SCAN relaxation, 2 runs (12 atoms, 5 steps): 8 s (216 k-points) and 16 s (448 k-points) on 16 vCPUs (Intel Xeon).", "r²SCAN single point with band energies (12 atoms, 252 k-points, bands at 228 k-points): 5 s on 16 vCPUs (AMD EPYC).", "r²SCAN single point with density of states (12 atoms, 108 k-points, 864-point k-mesh for the density of states): 7 s on 16 vCPUs (Intel Xeon).", "r²SCAN+SOC single point with density of states (12 atoms, 108 k-points, 864-point k-mesh for the density of states): 25 s on 16 vCPUs (Intel Xeon).", "Together these used 27 vCPU-minutes."]}}